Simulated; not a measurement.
{"formula": "ZrAuIn", "space_group": "F-43m", "property": "doping limits", "method": {"name": "r²SCAN supercells of the charged native defects, at one k-point, corrected for their size, and set against HSE06's band edges", "program": "VASP 6.6.1, with our DFT code for the band edges and the permittivity, and pydefect 0.10.1 for the correction", "known_error": "Where two crystals' limits differed by 0.75 eV or more, the one with the lower value had reached the higher measured carrier density in 26 of 26 p-type pairs, mostly against three oxides, and 36 of 47 n-type ones, and in wide gaps the limits can be too hopeful by 0.7 eV or more."}, "notes": ["A limit is the Fermi level at which the first of these native defects costs nothing, and says nothing of whether a dopant dissolves or is shallow.", "The remaining notes are on the crystal's structure and ground state.", "In an intermetallic compound, boride, carbide or silicide of a transition metal, the gap in r²SCAN can be too wide as well as too narrow.", "With spin–orbit coupling a gap in r²SCAN is usually too narrow, so it needn't be nearer the real one than the gap without."], "values": {"host_band_gap_eV": 0.68, "p_type_limit_above_valence_band_eV": -0.24, "n_type_limit_below_conduction_band_eV": -0.75, "growth_for_these_limits": "the best for each doping"}, "structure": {"cell": {"a": 6.467}, "sites": [["Zr", "4a", 0, 0, 0], ["Au", "4c", 0.25, 0.25, 0.25], ["In", "4b", 0.5, 0.5, 0.5]], "relaxed_in": "r²SCAN", "starting_structure": "a calculated one from the Materials Project"}, "ground_state": {"method": "r²SCAN", "program": "our DFT code", "energy_above_hull_meV_per_atom": 0, "magnetic_order": "none"}, "notes_on_the_results": {"notes": ["The limits are from vacancies of Zr, Au and In; interstitial Zr, Au and In; the antisites Zr on Au, Zr on In, Au on Zr, Au on In, In on Zr and In on Au. Net charges are in brackets, with any spin. The elements' usual charges are no guide here, so each is taken with its electrons paired at growing charges of both signs, up to one that is too great for it, and beyond 4 only as far as its ions' full charges lead. Unpaired electrons are tried where one of those states has a level for them. A listed state needn't be the defect's stable one anywhere in the gap, and at a high charge may include carriers that the host traps beside it. A defect that rebuilds its bonds in a way that wasn't calculated may cost less, which would make a limit too hopeful. The supercell has 48 atoms, and its images lie 11.2 Å apart. There, at one mean-value k-point, away from Γ, VASP relaxed 120 defect structures with PBEsol, and then, with r²SCAN, each defect's best at each charge that it held. A relaxation stops, often at its first step in the second functional, once it is predicted to gain under 4 meV more in the first or 8 meV in the second, and that gain is counted. One that runs out of steps may have up to 50 meV left. The size correction (after Kumagai and Oba) uses a static permittivity of 24.", "Aligned by the mean electrostatic potential, HSE06's valence-band top lies 0.16 eV below r²SCAN's, and its conduction-band bottom 0.07 eV below r²SCAN's, whose gap is 0.59 eV with the supercell's settings. These values leave out spin–orbit coupling, which narrows the ground state's gap by 0.12 eV. The chemical potentials are bounded by the crystal's competing phases, calculated in our DFT code with r²SCAN at 0 K. Any lower form of its own formula is ignored.", "p-type limit: −0.24 eV, counted from the valence-band top into the gap, and so inside the band. Only with the Fermi level there would interstitial Zr (4+) and interstitial In (3+) cost nothing. By HSE06's edges that is too near the edge to tell whether p-type doping is hindered. This is in the growth that favours p-type doping most, with chemical potentials, counted from the elements at 0 K, of −0.83 eV for Zr, −0.54 eV for Au and −0.48 eV for In, in equilibrium with solid ZrAu₂ from the Materials Project.", "In that growth, with the Fermi level at the valence-band top, the formation energies, in the order in which the donors would pin it, are 0.96 eV for interstitial Zr (4+), 0.72 eV for interstitial In (3+), 1.02 eV for interstitial Zr (3+, spin 1/2), 0.70 eV for interstitial Au (2+, spin 1/2), 0.46 eV for interstitial Au (+), 0.96 eV for In on Au (2+), 1.15 eV for interstitial Zr (2+, spin 1), 2.74 eV for In on Zr (4+, spin 1/2), 2.34 eV for In on Zr (3+, spin 1), 3.05 eV for the In vacancy (3+), 2.06 eV for In on Zr (2+, spin 3/2), 3.82 eV for Au on Zr (3+), 2.78 eV for the In vacancy (2+, spin 1/2), 5.20 eV for Zr on Au (3+), 3.67 eV for Au on Zr (2+, spin 1/2), 1.97 eV for In on Zr (+, spin 1), 4.07 eV for the Zr vacancy (2+), 2.21 eV for Zr on In (+), 4.97 eV for Zr on Au (2+, spin 1/2), 2.99 eV for the In vacancy (+), 3.57 eV for Au on Zr (+), 4.01 eV for the Zr vacancy (+, spin 1/2) and 5.13 eV for Zr on Au (+, spin 1). Where a defect costs more at a greater charge, by these energies it never takes that charge with the Fermi level in the gap. Interstitial Zr (4+) has 4 In at 2.90 Å, 4 Zr at 2.94 Å and 6 Au at 3.20 Å.", "n-type limit: −0.75 eV, counted from the conduction-band bottom into the gap, and so inside the band. Only with the Fermi level there would Au on In (2−) cost nothing. This is in the growth that favours n-type doping most, with chemical potentials, counted from the elements at 0 K, of −0.60 eV for Zr, −0.95 eV for Au and −0.30 eV for In, in equilibrium with solid Zr₂In₃ from Alexandria and solid ZrIn₂ from the Materials Project.", "In that growth, with the Fermi level at the conduction-band bottom, the formation energies, in the order in which the acceptors would pin it, are 1.50 eV for Au on In (2−), 3.28 eV for the Zr vacancy (4−), 3.18 eV for the Zr vacancy (3−, spin 1/2), 3.24 eV for the In vacancy (3−), 3.52 eV for Au on Zr (3−), 1.53 eV for In on Zr (−), 4.60 eV for Zr on Au (3−, spin 1), 3.28 eV for the In vacancy (2−, spin 1/2), 3.45 eV for Au on Zr (2−, spin 1/2), 3.54 eV for the Zr vacancy (2−, spin 1), 1.94 eV for Au on In (−, spin 1/2), 1.98 eV for the Au vacancy (−), 4.59 eV for Zr on Au (2−, spin 1/2), 2.60 eV for Zr on In (−, spin 1), 3.40 eV for the In vacancy (−, spin 1), 3.55 eV for Au on Zr (−, spin 1), 3.82 eV for the Zr vacancy (−, spin 3/2) and 4.26 eV for Zr on Au (−, spin 2). Where a defect costs more at a greater charge, by these energies it never takes that charge with the Fermi level in the gap. Au on In (2−) has 4 Au at 2.87 Å and 6 Zr at 3.11 to 3.15 Å, where In had 4 Au at 2.80 Å and 6 Zr at 3.23 Å.", "The Zr vacancy (4+), the Zr vacancy (3+), the Au vacancy (+), interstitial Au (3+), Zr on Au (5+), Zr on Au (4+), Zr on In (3+), Zr on In (2+), Au on In (2+), Au on In (+), In on Au (4+) and In on Au (3+) are left out, since each doesn't hold that charge here, and takes electrons from the valence band or from distant atoms. Interstitial In (+), the Au vacancy (3−), the Au vacancy (2−), interstitial Zr (2−), interstitial Zr (−), interstitial Au (−), interstitial In (−), Zr on In (3−), Zr on In (2−), Au on Zr (5−), Au on Zr (4−), Au on In (4−), Au on In (3−), In on Zr (3−), In on Zr (2−), In on Au (2−) and In on Au (−) are left out, since each doesn't hold that charge here, and gives electrons to the conduction band or to distant atoms. Whether a defect holds a charge was tested only in PBEsol or r²SCAN, so a state that is left out might be held with the Fermi level between r²SCAN's band edge and HSE06's. The p-type limit lies beyond r²SCAN's own band edge, so such a state could pin the Fermi level sooner. A hole or an electron in a wide orbital that is made of a band's own states is taken to move with that band's edge from r²SCAN to HSE06. The formation energies above include that change, which is 0.95 eV for the Zr vacancy (2+), 0.79 eV for the Zr vacancy (+, spin 1/2), 0.32 eV for the In vacancy (3+), −0.14 eV for interstitial Zr (2+, spin 1), 0.16 eV for interstitial Au (2+, spin 1/2), 0.16 eV for Zr on Au (+, spin 1), 0.63 eV for Au on Zr (+), 0.95 eV for Au on Zr (3+), 0.79 eV for Au on Zr (2+, spin 1/2), 0.32 eV for In on Zr (+, spin 1), 0.63 eV for In on Zr (3+, spin 1), 0.48 eV for In on Zr (2+, spin 3/2), 0.79 eV for In on Zr (4+, spin 1/2), 0.32 eV for the Zr vacancy (2−, spin 1), 0.48 eV for the Zr vacancy (−, spin 3/2), −0.28 eV for the In vacancy (3−), −0.14 eV for the In vacancy (2−, spin 1/2), −0.14 eV for Zr on Au (3−, spin 1), −0.07 eV for Zr on Au (2−, spin 1/2) and 0.16 eV for Au on In (−, spin 1/2). Far inside a band, a charge state that wasn't calculated can form first. So may one that the defect doesn't hold at the band's edge. Such a limit can therefore be too hopeful, by up to about 1 eV."]}, "run_times": {"this_property": ["Our DFT code, r²SCAN single point (3 atoms, 5×5×5 k-mesh): 4 s on 4 vCPUs (AMD EPYC).", "Our DFT code, HSE06 single point with band energies (3 atoms, 6×6×6 k-mesh, bands at 1 k-point): 14 s on 16 vCPUs (AMD EPYC).", "Our DFT code, r²SCAN single point with band energies (3 atoms, 7×7×7 k-mesh, bands at 4 k-points): 5 s on 4 vCPUs (AMD EPYC).", "Our DFT code, r²SCAN DFPT Γ-point phonons, permittivity and Born charges with their ground state (3 atoms, 8×8×8 k-mesh, further k-points of its own for the field's response): 15 s on 4 vCPUs (Intel Xeon 6975P-C).", "pydefect, finite-size charge corrections, 176 runs: 1 to 3 s each on 4 vCPUs, summing to 6.0 min.", "Its runs, timed or not, include those on the perfect crystal, and any on an element, but not those behind its hull of competing phases."]}}